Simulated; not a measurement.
{"formula": "UOCl2", "space_group": "Pbam", "property": "refractive index and optical absorption", "method": {"name": "r²SCAN+U by independent particles, moved to HSE06's gap, without excitons, local fields, phonons or spin–orbit coupling", "program": "dft", "known_error": "We have no test on magnets, and in our tests on 54 other crystals with direct gaps over 1.2 eV, it missed the refractive index measured below the gap by 3% on average."}, "notes": ["Spin–orbit coupling, which is left out, splits a partly filled f shell, and may change the gap and this spectrum markedly.", "The onsets share the error of HSE06's gap. We have no test on such magnets, and in our tests on four magnetic dioxides of actinides HSE06 missed the measured gap by 0.3 eV on average.", "Coordinates of k are in the reciprocal axes of the conventional cell.", "The remaining notes are on the crystal's structure and ground state.", "The ground state's moments on uranium are the spins alone, without the orbital moments that spin–orbit coupling brings. The real moments on uranium, and their order, may be quite different, or they may vanish.", "In our tests on UO₂, CeO₂ and CeF₃, the gap in r²SCAN+U was about 1 to 3 eV too narrow (against the measured gaps in Chen and Kaltsoyannis, J. Phys. Chem. C 126, 11426, 2022; Lukens et al., Chemical Science, 2023; and Itoh et al., Journal of Luminescence, 2009).", "r²SCAN+U can choose the wrong magnetic order, or give one to a crystal that really has none."], "caution": "Some of these results are doubtful; see the notes after them.", "structure": {"cell": {"a": 15.329, "b": 18.044, "c": 4.005}, "sites": [["U", "4g", 0.1683, 0.2487, 0], ["U", "4g", 0.2237, 0.4691, 0], ["U", "4h", 0.1534, 0.8304, 0.5], ["O", "4g", 0.2368, 0.8459, 0], ["O", "4h", 0.2213, 0.259, 0.5], ["O", "4h", 0.2244, 0.9381, 0.5], ["Cl", "4g", 0.0686, 0.9165, 0], ["Cl", "4g", 0.0757, 0.3804, 0], ["Cl", "4g", 0.1346, 0.7151, 0], ["Cl", "4g", 0.1745, 0.0957, 0], ["Cl", "4h", 0.0334, 0.2152, 0.5], ["Cl", "4h", 0.1285, 0.5423, 0.5]], "relaxed_in": "r²SCAN+U (U = 1 eV on uranium)", "starting_structure": "a measured one from the Crystallography Open Database"}, "values": {"refractive_index_at_long_wavelengths": 1.96, "electronic_permittivity": 3.83, "refractive_index_at_589_nm": 2.02, "refractive_index_at_589_nm_by_polarisation": {"along a": 1.98, "along b": 2.02, "along c": 2.04}, "birefringence_at_long_wavelengths": 0.051, "birefringence_at_589_nm": 0.061, "abbe_number": null, "onset_of_direct_absorption_at_1_per_μm_eV": 2.79, "onset_above_band_gap_eV": 0.1, "onset_of_direct_absorption_at_10_per_μm_eV": 4.76, "direct_absorption_at_589_nm_per_μm": 0, "efficiency_of_an_ideal_solar_cell_0.5_μm_thick_by_direct_absorption_percent": 6.6}, "ground_state": {"method": "r²SCAN+U", "program": "dft", "energy_above_hull_meV_per_atom": 0, "magnetic_order": "ferromagnetic", "kind_of_order_is_decided_in_this_method": false}, "notes_on_the_results": {"notes": ["Every transition is moved up by 1.43 eV, which makes the least direct gap 2.74 eV, as in HSE06. The band gap in HSE06 is 2.69 eV, and without phonons nothing is absorbed between the two.", "The transition across r²SCAN+U's least direct gap, at the zone-boundary point k = (0, 0, 0.5), is forbidden or nearly so: its Kane energy 2|p|²/m is under 0.01 eV. The first transition at that point whose mean Kane energy is 1 eV or more lies 2.95 eV higher.", "Some polarisation reaches 1 per μm at 2.78 eV, and at 2.89 eV all of them do, a spread of 0.11 eV. By axis, it is first reached at 2.89 eV along a, 2.78 eV along b and 2.78 eV along c. In between, the strongest absorption falls back to 1.3 per μm, at 2.88 eV.", "Up to 10 eV, the mean ε₂, smoothed by 0.1 eV, has peaks of 0.51 at 3.7 eV and 3.2 at 6.3 eV.", "The mean index rises by 0.0595 from 656 to 486 nm, for an Abbe number of 17.1, which doesn't count, since the crystal absorbs at or near those wavelengths.", "Sunlight (AM1.5G) offers 4.1 mA/cm² above the band gap of 2.69 eV, of which a film 500 nm thick on a mirror, with no reflection at its front, absorbs 3.0 by direct transitions. With only the radiative loss of a perfect absorber with that gap, a film's efficiency would be 6.6%. That is as uncertain as the absorption near the edge.", "The shift exceeds the gap that it corrects, so the strength of the absorption near the edge is uncertain. Where that absorption is strong, the index is uncertain too, even at long wavelengths. In a magnet one shift for all transitions is crude, and those within an ion's own shell, which colour many such crystals, are missing. With uranium, spin–orbit coupling could lower the edge by anything from almost nothing to about 1.2 eV, and no value from this spectrum is corrected for that. If p, d or f levels of uranium form a band edge, spin–orbit coupling mixes them, which can brighten a weak or forbidden transition, though not one that parity forbids, and can shrink the spread between polarisations. r²SCAN+U misplaces the f levels of uranium, so the transitions from or to them are unreliable.", "The remaining notes are on the crystal's structure and ground state.", "The magnetic order is undecided, since the lowest states are too close to rank with confidence."]}, "run_times": {"this_property": ["HSE06 single point with band energies, 2 runs (48 atoms, 6 k-points, bands at 7 k-points, spin-polarised): 45 to 51 min each on 32 vCPUs (AMD EPYC).", "PBEsol+U single point, 2 runs (48 atoms, 4 k-points, spin-polarised): 2.3 to 5.2 min each on 4 vCPUs (AMD EPYC).", "PBEsol+U search for the lowest filling of the orbitals (48 atoms, 4 k-points, spin-polarised, light settings): 4.6 min on 16 vCPUs (AMD EPYC).", "r²SCAN+U single point with independent-particle optics (48 atoms, 40 k-points, 348 empty bands, k·p interpolation between the k-points, spin-polarised): 64 min on 32 vCPUs (AMD EPYC).", "r²SCAN+U single point with independent-particle optics (48 atoms, 40 k-points, 1 k-point for the optics, 213 empty bands, spin-polarised): 12 min on 16 vCPUs (AMD EPYC).", "Together these used 90 vCPU-hours."]}}